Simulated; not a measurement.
{"formula": "CuInO2", "space_group": "P6_3/mmc", "property": "Seebeck coefficient against doping and temperature", "of": {"carriers": "holes"}, "method": {"name": "Boltzmann equation at a constant relaxation time, on r²SCAN's bands with spin–orbit coupling", "program": "The DFT code and BoltzTraP2 26.3.1", "known_error": "In our tests on 18 doped crystals with gaps under 1 eV in r²SCAN, it missed 76 measured coefficients by 24 μV/K in the median, and nine in ten by under 100. Our checks add no k-points between the lines that a note describes, so a value can occasionally be off by several times what they show, above all where many bands cross near an edge, as in a supercell."}, "notes": ["Each mass is that of one parabolic band with as many holes and the same conductivity or Seebeck coefficient. Those are of the holes alone, and count the undoped crystal's own among them.", "The values without an axis are for grains of all orientations side by side.", "While one sign of carrier conducts, the coefficient depends on how the relaxation time changes with energy, and not on its length. The second set of values has scattering in proportion to the density of states, which in doped crystals missed measurements by more, nearly always falling short, and sometimes had the wrong sign.", "Doping only moves the Fermi level in the static crystal's bands, which is crude at 10²¹ per cm³. Phonon drag and polarons are left out, and whether the crystal can be so doped or so heated isn't calculated.", "The remaining notes are on the crystal's structure and ground state.", "r²SCAN binds monovalent Cu in oxides too weakly against divalent Cu and the metal, by about 0.1 eV for each Cu atom in our test against measurement. So it makes Cu₂O unstable against CuO and Cu, though the real one is stable.", "r²SCAN puts Cu's and Ag's filled d levels too high, so such a compound's gap is typically 0.8 to 1.5 eV too narrow, and can close."], "caution": "Some of these results are doubtful; see the notes after them.", "values": {"net_doping_per_cm3": [1e+18, 1e+19, 1e+20, 1e+21], "seebeck_coefficient_microvolt_per_K": {"300 K": [814, 616, 417, 221], "600 K": [249, 649, 463, 262], "900 K": [-199, 76, 460, 278]}, "seebeck_coefficient_with_scattering_by_density_of_states_microvolt_per_K": {"300 K": [800, 602, 405, 222], "600 K": [-586, 166, 476, 286], "900 K": [-357, -399, 26, 294]}, "seebeck_coefficient_by_axis_microvolt_per_K": {"a": {"300 K": [819, 621, 423, 225], "600 K": [346, 655, 466, 266], "900 K": [-145, 158, 467, 280]}, "c": {"300 K": [769, 571, 374, 183], "600 K": [-250, 572, 420, 220], "900 K": [-358, -284, 370, null]}}, "conductivity_over_relaxation_time_1e18_per_ohm_m_s": {"300 K": [0.0089, 0.089, 0.89, 9.3], "600 K": [0.019, 0.1, 1.0, 10], "900 K": [0.34, 0.26, 1.0, 10]}, "conductivity_over_relaxation_time_by_axis_1e18_per_ohm_m_s": {"a": {"300 K": [0.012, 0.12, 1.2, 13], "600 K": [0.024, 0.14, 1.4, 14], "900 K": [0.38, 0.32, 1.4, 14]}, "c": {"300 K": [0.0029, 0.029, 0.29, 2.7], "600 K": [0.0092, 0.024, 0.23, 2.2], "900 K": [0.26, 0.15, 0.21, null]}}, "undoped_seebeck_coefficient_microvolt_per_K": {"600 K": -340, "900 K": -220}, "undoped_seebeck_coefficient_with_scattering_by_density_of_states_microvolt_per_K": {"600 K": -527, "900 K": -350}, "undoped_seebeck_coefficient_by_axis_microvolt_per_K": {"a": {"600 K": -280, "900 K": -172}, "c": {"600 K": -510, "900 K": -358}}, "undoped_conductivity_over_relaxation_time_1e18_per_ohm_m_s": {"600 K": 0.025, "900 K": 0.36}, "undoped_conductivity_over_relaxation_time_by_axis_1e18_per_ohm_m_s": {"a": {"600 K": 0.028, "900 K": 0.39}, "c": {"600 K": 0.02, "900 K": 0.28}}, "undoped_carriers_of_each_sign_per_cm3": {"600 K": 4e+17, "900 K": 5.6e+18}, "fermi_level_below_the_valence_band_top_eV": {"300 K": [-0.17, -0.11, -0.05, 0.01], "600 K": [-0.39, -0.28, -0.16, -0.03], "900 K": [-0.49, -0.43, -0.27, -0.08]}, "conductivity_mass_in_electron_masses": {"300 K": [3.2, 3.2, 3.2, 3.0], "600 K": [2.8, 2.8, 2.8, 2.8], "900 K": [2.8, 2.8, 2.8, 2.8]}, "seebeck_mass_in_electron_masses": {"300 K": [12, 12, 12, 11], "600 K": [8.5, 8.5, 8.5, 8.1], "900 K": [6.5, 6.5, 6.4, 6.2]}, "highest_power_factor_over_relaxation_time_1e10_W_per_m_K2_s": {"300 K": 45, "600 K": 70, "900 K": 79}, "doping_at_that_power_factor_per_cm3": {"300 K": 1e+21, "600 K": 1e+21, "900 K": 1e+21}, "seebeck_coefficient_at_that_power_factor_microvolt_per_K": {"300 K": 221, "600 K": 262, "900 K": 278}, "gap_of_these_bands_eV": 0.66}, "structure": {"cell": {"a": 3.307, "c": 11.545}, "sites": [["Cu", "2c", "1/3", "2/3", 0.25], ["In", "2a", 0, 0, 0], ["O", "4f", "1/3", "2/3", 0.0916]], "relaxed_in": "r²SCAN", "starting_structure": "a calculated one from the Open Quantum Materials Database"}, "ground_state": {"method": "r²SCAN", "program": "dft", "energy_above_hull_meV_per_atom": 21, "magnetic_order": "none"}, "notes_on_the_results": {"notes": ["The undoped crystal's own electrons and holes change the coefficient by 10 μV/K or more up to 10¹⁹ per cm³ at 600 K and up to 10²⁰ at 900 K, and the second set's often at heavier doping and lower temperature too. Those values, of which some even have their sign reversed, hang on the gap, and on giving electrons and holes the same relaxation time. r²SCAN usually makes a gap too narrow. HSE06 gives these bands a gap of 1.68 eV.", "The bands have a gap of 0.66 eV, against a gap of 0.67 eV without spin–orbit coupling.", "Within 0.3 eV of their top, the valence bands have maxima at H (2 valleys, shared by 2 bands). Valleys with a barrier of under 15 meV between them count as one. Where two bands cross, the interpolation can make the crossing look like a valley.", "The sums count the calculated bands' states within 1.2 eV of the band edges, with BoltzTraP2's limit on the Fermi function's argument (fd._FD_XMAX) set to 60. For the second set, our script finds the mean squared velocity at each energy in bins of 0.005 meV, on up to eight randomly shifted k-meshes.", "BoltzTraP2 interpolated the bands from 270 k-points that symmetry leaves distinct, and misses further points near the edges by about 1 meV. The crystal's lattice planes lie up to 11.5 Å apart, so each k-point near a band edge was put on a line of 16 across the zone, at right angles to those planes. As a check, the sums were repeated with lines of half as many, and with a Fourier series that is smoother from one line to the next, each time with other random shifts. That changes the given tables of Seebeck coefficients and conductivities by 5% or less, with a coefficient's size taken as at least 86 μV/K and at most 500. Any that it changes by over 5%, or doesn't give, is null, as is an axis's coefficient wherever its conductivity is. So is any mass or power factor that rests on one, or itself changes by over 10%, or whose best doping isn't settled.", "The undoped values hang on the gap, and the coefficient above all on the assumption that electrons and holes have the same relaxation time. At 300 K so few carriers cross the gap that they aren't given.", "The highest power factor is sought among the dopings of 10¹⁷ to 10²¹ per cm³ that give the coefficient the carriers' own sign, and leave the Fermi level within 0.5 eV of the gap. At 300, 600 and 900 K it is still rising at one of those limits."]}, "run_times": {"this_property": ["r²SCAN+SOC single point with band energies, 2 runs (8 atoms, 243 k-points): 10 s (bands at 48 k-points) and 21 s (bands at 117 k-points) on 16 vCPUs (Intel Xeon).", "r²SCAN+SOC single point with band energies (8 atoms, 243 k-points, bands at 151 k-points): 2.0 min on 4 vCPUs (Intel Xeon).", "BoltzTraP2, band interpolation and Boltzmann transport, 3 runs (8 atoms, 10 bands): from 15 s (150 irreducible k-points) to 23 s (270 irreducible k-points) on 4 vCPUs (AMD EPYC), summing to 60 s.", "BoltzTraP2, band interpolation and search for valleys (8 atoms, 10 bands, 125 irreducible k-points): 3 s on 4 vCPUs (AMD EPYC).", "Together these used 20 vCPU-minutes."]}}